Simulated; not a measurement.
{"film": "amorphous In–Ga–Zn oxide (In:Ga:Zn = 1:3:2)", "defect": "a proton", "series": "Protons in whole cells of amorphous In–Ga–Zn oxides, from film to film", "method": "Plane-wave PAW DFT in our DFT code, at the one k-point (¼, ¼, ¼) and at the film's own fixed lattice. r²SCAN found the structures, with the middle of a smooth cutoff at 330 eV in the searches and then at 540 eV. HSE06, DD-PBE0 and HISS are single points at those structures, at 510 eV. DD-PBE0 has 1/ε∞ = 0.294 of exact exchange, by the film's calculated ε∞, and HISS is a double range-separated hybrid. An even number of electrons was relaxed without spin, and then tested for a lower magnetic state in r²SCAN, but not in the hybrids. \"HSE06, relaxed\" has each structure converged again in HSE06. The search alone was at the k-point (½, ½, ½). A site is named by the metals about its O in the perfect film. The proton was relaxed from three starts on every O, and from more on the lower ones, with no anneal of the film. The hydride was relaxed in holes throughout the cell, and again about the lowest. A minimum or a hop wasn't kept if its atoms that move over 0.5 Å are 20 or more, and form a chain across the cell, and so join their own images. A glass can relax for good when it's disturbed. So at low or limiting minima the defect was undone and the film relaxed, and any gain of over 0.05 eV was added back there, and at each minimum that is nearer to that film than to the first. That test can miss a gain, so a low site may still owe some of its depth to one. It can also find a gain that a form hadn't taken, which puts that form too high. At −1, H was also searched throughout the cell as a hydroxyl beside two electrons that metals trap, mostly by drawing two metals together as the O between them made way. That search was at (¼, ¼, ¼), and passed over any form whose undoing left the glass itself lower. Each such form has its own correction for images. It had no hops, so how fast it arises is unknown. Hops between those minima were then tried in rounds, the likeliest to carry the flow first, by nudged elastic bands or from guessed saddles, and each saddle was converged and relaxed down both sides. It gets the lesser of their gains, and lies no lower than either. A converged elastic band also joins its own ends, at its top, and a low one that failed to was run longer, with twice the images. A band can step over a narrow saddle or a gain, or pass through a minimum or a hop that spans the cell, and so may join its ends too low. The search paired only minima whose O lie within 3.5 Å in the perfect film, and tried at most two hops between two O. But the film can shift two O together, so a last stage also allowed pairs whose O lie further apart, and any hop that was guessed to be low. It tried those that were likely to lower the way across, in up to six rounds. The long-range barrier is the top of the lowest way that was found from a site to its own periodic image, over the cell's lowest site, without the zero-point energy. The diffusivity D is that of one defect in equilibrium on the whole periodic network, as the mean of three axes. The search aims at the lowest way in any direction, so D is often that of one channel, which repeats from cell to cell. Rates are from harmonic transition-state theory with quantum modes and no thermal expansion, times Skodje and Truhlar's tunnelling factor for a parabolic barrier. A prefactor is one saddle's rate divided by exp(−barrier/kT), so it includes the zero-point energy, which the barrier leaves out. Every method's rate has r²SCAN's prefactor, in which any other mode within 15 cm⁻¹ of zero counts as 15. The modes are the whole cell's, at the search's settings. A site's share of the time includes its vibrations' free energy, and a rate from the lowest site counts only for that site's share. Only the sites and saddles that matter most were converged at 540 eV, and have their own hybrids and modes. The rest keep the search's energies, moved as those moved on average, though a hybrid can reorder them by a few tenths of an eV. A linear fit of ours, of the hybrids' energies to interatomic distances, then picked any further minima of charge +1 that a hybrid might put under the lowest, and up to three of those were converged too. One was passed over if it lay in another relaxed film, or if its own or a neighbour's undoing showed a gain in r²SCAN, or by that fit one of over half its depth in a hybrid. No value is the fit's. It also picked saddles to converge, where their assumed heights made a hybrid's way across seem too low or too high. A step's free energy is never taken as lower than that of either end. Where unconverged minima more than halved D in that way, the weightiest were converged too. A missed hop would make D too low, and a missed deeper site too high. A real film also has rarer and deeper sites than one cell, and other defects that trap, so fewer defects should move more slowly there. A formation energy has the Fermi level at the same method's conduction edge, with the atoms at rest, counts O from ½O₂ and H from ½H₂, and has Kumagai and Oba's correction for a charge's images, as the mean over the cell's converged structures at that charge. The level is the Fermi level at which the lowest forms that were found at the two charges tie, wherever they lie in the cell. It's counted from that edge, so one in the gap is negative. D at the edge is for the Fermi level at the conduction edge, if the proton freely becomes the cell's lowest hydride or, where that was searched, its lowest hydroxyl beside two trapped electrons, which are assumed not to move. It counts H's own three modes in each. A hydride can in fact hop, which may raise it by several decades where the (+1/−1) level is in the gap, while a lower form at −1 would lower it. In, Ga and Zn count as bonded to O within 2.65, 2.35 and 2.5 Å, and to H within 2.45, 2.2 and 2.25. A bond to O is broken or made if it passes that by 0.15 Å on both sides.", "film's_making": "The film is modelled by 8 cubic, periodic and stoichiometric cells of 168 atoms, with no surface and no hydrogen of their own. A learned potential cooled each from a melt, at 10 K/ps from 1,900 to 700 K, at no pressure. r²SCAN relaxed the cells to zero pressure, though a cube keeps a shear stress of about 1 GPa, and aged them: it put a vacancy (neutral, and +2) or a proton at each O, or a hydride beside each metal atom, relaxed, undid that and relaxed again, and kept any form that was over 0.04 eV lower with no O–O or metal–metal bond. A wider search can still find lower ones. A sputtered or ALD film isn't made so, and its structure may differ.", "known_errors": "In six cells of different compositions, r²SCAN's search went on with more starts at every O and about 70% more hops, but within its limits on which minima it pairs. That moved the barrier by at most 0.04 eV (3%), and D at 300 °C by at most 0.4 of a decade. An anneal by a learned potential, of 32 ps at up to 900 K, then led to a deeper site in two, by 0.12 and 0.18 eV (9 and 15% of the barrier, and about a decade in D), or in all six, by up to 0.5, if changes that span the cell count. In 14 cells the lowest site and the two weightiest saddles were converged again in a cell eight times as large, in r²SCAN at the lower cutoff and with no new search. The heights of 27 saddles moved by 0.12 eV (root mean square; 9% of the mean barrier), and by up to 0.3, while 1 didn't converge. None of those cells was of lowered density. Some of a site's depth in a hybrid may be a gain of the film's that r²SCAN lacks. The remaining tests were of single hops in such films. At the full cutoff and with opposite finite differences, 12 hops' r²SCAN prefactors moved by 0.08 of a decade (root mean square; 20%), but the harmonic approximation itself wasn't tested. At the same structures, 31 r²SCAN barriers differed in VASP by 0.05 eV (root mean square; 6%). Against the RPA at the same structures, 36 barriers of defects with H were on average 12% lower in r²SCAN, and 7 to 8% in HSE06 and DD-PBE0, while HISS's scattered by 12%. For 24 of bare vacancies, the root mean square difference was 5% in HSE06 and DD-PBE0, 10% in r²SCAN and 14% in HISS.", "lab_check": "For H⁺ in crystalline In₂O₃, HSE06's diffusivity at 450 °C was 6 times the measured one, within our bar of 30 times, but its activation energy was 44% (0.21 eV) too high, which misses our bar of 25%. In amorphous InGaZnO₄, HSE06's diffusivity (a geometric mean of eight cells) was off from four measured ones by a factor of 12 (from the logarithms' root mean square), within the bar of 30, being about 12 times too low at 100 °C and 19 times too high at 400. Its activation energy was 54% (0.44 eV) over the slope through those four, which misses the bar of 25%, and the other methods' were 46 to 68% over. The search was widened after the first comparison, in which HSE06 had a factor of 14 and 61%. The four are from one study, by way of a later paper's figure, of films rich in H whose ratio we took to be 1:1:1, and don't lie on one line: deuterium's slope up to 200 °C is 0.89 eV, and H's from 300 °C is 1.29. In crystalline ZnO, where we set no bar as measured slopes disagree, HSE06's diffusivity at 300 °C was about 85 times two measured ones, which traps may lower. Models of films' anneals and transistors' drift that were built on like calculations have missed their tests against measurements.", "cell": {"name": "cell 8", "atoms": "In12 Ga36 Zn24 O96", "side_Å": 12.84, "film's_density_g/cm³": 5.48, "defects_per_cm³": "5e+20"}, "search": "432 relaxations and 365 tried hops (5 of them in the last stage) gave 320 minima and 268 saddles that were kept. Of those, 5 sites and 12 tops were converged at 540 eV and kept, which in r²SCAN at 300 °C have 97% of the defect's time and 72% of the resistance. The main ones are given.", "lowest_sites": [{"site": "O 104 (Ga2Zn)", "hydrogen": [{"nearest_O_Å": 0.971, "next_O_Å": 2.04, "between_those_O_Å": 2.89, "nearest_O's_metals": "Ga at 1.91 Å (5 O), Zn at 2.07 Å (5 O)", "Bader_charge_e": 0.57}], "film's_change": {"furthest_move": "Ga by 0.72 Å", "move_over_0.5_Å": "1 Ga, 1 Zn and 1 O", "bonds_broken": "1 Ga–O and 1 Zn–O", "bonds_made": "1 Ga–O and 1 Zn–O"}, "over_the_lowest_eV": {"r²SCAN": 0.0, "HSE06": 0.0, "DD-PBE0": 0.0, "HISS": 0.0, "HSE06, relaxed": 0.0}, "share_of_the_defect's_time_in_r²SCAN": {"100 °C": "68%", "400 °C": "46%"}}, {"site": "O 114 (InGaZn)", "hydrogen": [{"nearest_O_Å": 1.015, "next_O_Å": 1.54, "between_those_O_Å": 2.56, "nearest_O's_metals": "Ga at 1.94 Å (6 O), Zn at 1.97 Å (4 O), In at 2.30 Å (6 O)", "Bader_charge_e": 0.63}], "film's_change": {"furthest_move": "O by 0.97 Å", "move_over_0.5_Å": "2 O, 1 Zn and 3 Ga", "bonds_broken": "1 In–O, 1 Ga–O and 2 Zn–O", "bonds_made": "3 Ga–O and 1 Zn–O"}, "over_the_lowest_eV": {"r²SCAN": 0.03, "HSE06": 0.01, "DD-PBE0": 0.02, "HISS": 0.07, "HSE06, relaxed": 0.01}, "share_of_the_defect's_time_in_r²SCAN": {"100 °C": "6%", "400 °C": "4%"}}], "lowest_way_across_in_r²SCAN": {"steps": 20, "sites": "O 124 (InGa2Zn), O 109 (InGa2), O 114 (InGaZn), O 81 (InZn2), O 149 (Ga2Zn), O 134 (Ga2Zn), O 167 (InGaZn), O 98 (InGa2), O 164 (In2Ga), O 124 (InGa2Zn)"}, "limiting_steps": [{"step": "the proton turns on its O", "top": "a saddle", "sites": ["InGa2Zn"], "H_moves_Å": 2.58, "film's_change": {"furthest_move": "O by 0.61 Å", "move_over_0.5_Å": "1 O"}, "hydrogen": [{"nearest_O_Å": 0.964, "next_O_Å": 2.15, "between_those_O_Å": 2.77, "nearest_O's_metals": "Ga at 1.85 Å (4 O), Zn at 2.05 Å (5 O)", "Bader_charge_e": 0.58}], "atoms_within_3.5_Å_of_the_moving_H_xyz": "H 0.00 0.00 0.00; O -0.77 -0.21 -0.54; O 0.08 1.80 1.18; Zn -1.52 -1.40 0.95; O 0.35 -1.35 1.86; In 0.94 2.11 -0.70; Ga -0.71 -0.10 -2.38; O 2.08 -1.68 -0.64; O 2.66 1.03 -0.68; Ga 2.12 -1.63 1.22; O -0.75 -2.86 -0.13; O 0.22 1.47 -2.57; Ga 0.59 -2.59 -1.34; In 0.87 0.51 2.90; O 0.10 -1.68 -2.86; O -2.59 2.11 -0.21; O 2.77 -0.13 2.02; Ga -1.45 2.91 1.23", "imaginary_wavenumber_cm⁻¹": 419, "over_the_lowest_site_eV": {"r²SCAN": 1.22, "HSE06": 1.24, "DD-PBE0": 1.26, "HISS": 1.33, "HSE06, relaxed": 1.24}, "prefactor_from_r²SCAN's_lowest_site_THz": {"100 °C": 84.0, "200 °C": 66.0, "300 °C": 58.0, "400 °C": 54.0}, "share_of_the_network's_resistance_in_r²SCAN": {"100 °C": "28%", "400 °C": "16%"}, "sets_the_barrier_in": ["r²SCAN"]}, {"step": "the proton moves to another O", "top": "a saddle", "sites": ["InGaZn", "InGa2"], "H_moves_Å": 2.84, "film's_change": {"furthest_move": "Ga by 0.61 Å", "move_over_0.5_Å": "1 Ga", "bonds_broken": "1 Ga–O and 2 Zn–O", "bonds_made": "1 In–O and 1 Zn–O"}, "hydrogen": [{"nearest_O_Å": 1.176, "next_O_Å": 1.34, "between_those_O_Å": 2.51, "nearest_O's_metals": "Ga at 1.88 Å (4 O), In at 2.23 Å (6 O), Ga at 2.31 Å (5 O)", "Bader_charge_e": 0.6}], "atoms_within_3.5_Å_of_the_moving_H_xyz": "H 0.00 0.00 0.00; O 0.39 -1.03 -0.40; O -0.22 1.27 0.36; Ga -0.50 1.62 -1.44; Ga 1.93 -0.43 1.21; Ga -0.24 -2.35 0.79; O 0.49 -1.35 2.15; O -1.82 0.27 -1.82; O 2.52 1.09 0.19; O 0.65 0.74 -2.62; In -0.37 -1.24 -2.48; Zn -1.07 2.04 1.96; O -2.96 0.37 1.06; O -2.08 -2.42 0.51; Ga -3.29 0.43 -0.80; O 2.00 0.71 2.72", "over_the_lowest_site_eV": {"r²SCAN": 1.35, "HSE06": 1.38, "DD-PBE0": 1.42, "HISS": 1.5, "HSE06, relaxed": 1.38}, "share_of_the_network's_resistance_in_r²SCAN": {"100 °C": "26%", "400 °C": "20%"}}, {"step": "the proton moves to another O", "top": "a saddle", "sites": ["GaZn2", "InGa2Zn"], "H_moves_Å": 3.33, "film's_change": {"furthest_move": "Zn by 0.96 Å", "move_over_0.5_Å": "1 Zn and 2 O", "bonds_broken": "2 Zn–O", "bonds_made": "2 Zn–O"}, "hydrogen": [{"nearest_O_Å": 1.21, "next_O_Å": 1.24, "between_those_O_Å": 2.4, "nearest_O's_metals": "Ga at 1.80 Å (4 O), Zn at 1.90 Å (5 O)", "Bader_charge_e": 0.61}], "atoms_within_3.5_Å_of_the_moving_H_xyz": "H 0.00 0.00 0.00; O -1.02 -0.39 0.53; O 1.20 0.00 -0.30; Zn 0.38 -1.33 1.40; Ga -1.72 1.14 1.17; Ga 1.08 -0.11 -2.12; O -0.86 2.39 0.12; O -0.63 0.25 -2.67; O 1.00 -2.78 0.20; In 2.55 1.73 -0.27; O 1.78 1.88 1.71; O 1.94 1.49 -2.34; Zn -2.15 -0.99 -2.48; In -1.74 2.34 -1.80; O -1.00 1.93 2.66; Ga 0.29 3.01 1.61; O 2.16 -1.41 2.28", "imaginary_wavenumber_cm⁻¹": 865, "over_the_lowest_site_eV": {"r²SCAN": 1.28, "HSE06": 1.3, "DD-PBE0": 1.34, "HISS": 1.45, "HSE06, relaxed": 1.31}, "prefactor_from_r²SCAN's_lowest_site_THz": {"100 °C": 830.0, "200 °C": 300.0, "300 °C": 160.0, "400 °C": 110.0}, "share_of_the_network's_resistance_in_r²SCAN": {"100 °C": "11%", "400 °C": "7%"}, "sets_the_barrier_in": ["HISS"]}, {"step": "the proton turns on its O", "top": "a saddle", "sites": ["InZn2"], "H_moves_Å": 1.7, "film's_change": {"furthest_move": "In by 0.87 Å", "move_over_0.5_Å": "1 In and 1 Zn", "bonds_broken": "1 In–O and 1 Zn–O", "bonds_made": "2 In–O and 1 Zn–O"}, "hydrogen": [{"nearest_O_Å": 0.958, "next_O_Å": 2.24, "between_those_O_Å": 2.93, "nearest_O's_metals": "Zn at 1.93 Å (4 O), Zn at 2.00 Å (4 O)", "Bader_charge_e": 0.53}], "atoms_within_3.5_Å_of_the_moving_H_xyz": "H 0.00 0.00 0.00; O 0.80 -0.37 -0.37; O -2.03 -0.92 0.15; Ga -2.10 0.99 -0.14; Zn 0.77 -0.65 -2.28; Zn 2.47 0.33 0.47; In -0.86 -1.51 2.04; O -0.71 0.43 2.62; O -1.89 0.75 -1.98; O -1.39 2.45 0.67; Zn 0.07 2.15 1.97; O 1.98 1.91 1.49; Zn -1.81 -2.24 -1.36; O 1.03 2.56 -2.09", "imaginary_wavenumber_cm⁻¹": 273, "over_the_lowest_site_eV": {"r²SCAN": 1.17, "HSE06": 1.27, "DD-PBE0": 1.32, "HISS": 1.47, "HSE06, relaxed": 1.27}, "prefactor_from_r²SCAN's_lowest_site_THz": {"100 °C": 290.0, "200 °C": 210.0, "300 °C": 180.0, "400 °C": 170.0}, "share_of_the_network's_resistance_in_r²SCAN": {"100 °C": "2%", "400 °C": "3%"}, "sets_the_barrier_in": ["HSE06", "HSE06, relaxed"]}, {"step": "the proton turns on its O", "top": "a saddle", "sites": ["InZn2"], "H_moves_Å": 1.29, "film's_change": {"furthest_move": "In by 0.92 Å", "move_over_0.5_Å": "1 In and 2 Zn", "bonds_broken": "1 In–O and 2 Zn–O", "bonds_made": "2 In–O and 2 Zn–O"}, "hydrogen": [{"nearest_O_Å": 0.973, "next_O_Å": 1.89, "between_those_O_Å": 2.84, "nearest_O's_metals": "Zn at 1.84 Å (3 O), Zn at 1.99 Å (4 O)", "Bader_charge_e": 0.59}], "atoms_within_3.5_Å_of_the_moving_H_xyz": "H 0.00 0.00 0.00; O 0.64 -0.31 -0.66; O -0.97 0.35 1.58; In -1.15 -1.68 1.31; Zn -0.08 2.17 1.11; Zn 2.45 0.36 -0.18; Ga -2.17 0.86 -0.88; O -2.25 -1.07 -0.66; Zn 0.47 -1.06 -2.33; O 1.84 1.93 0.76; O -1.55 2.42 -0.17; O 0.82 -1.95 2.24; O -1.99 0.62 -2.74; O -0.72 -3.41 0.19", "imaginary_wavenumber_cm⁻¹": 68, "over_the_lowest_site_eV": {"r²SCAN": 1.19, "HSE06": 1.28, "DD-PBE0": 1.32, "HISS": 1.42}, "prefactor_from_r²SCAN's_lowest_site_THz": {"100 °C": 96.0, "200 °C": 75.0, "300 °C": 65.0, "400 °C": 60.0}, "share_of_the_network's_resistance_in_r²SCAN": {"100 °C": "0%", "400 °C": "0%"}, "sets_the_barrier_in": ["DD-PBE0"], "notes": ["Here, a run in relaxed HSE06 failed."]}], "long-range_barrier_eV": {"r²SCAN": 1.22, "HSE06": 1.27, "DD-PBE0": 1.32, "HISS": 1.45, "HSE06, relaxed": 1.27}, "its_range_across_methods": {"eV": 0.23, "percent_of_their_mean": 18}, "that_barrier_plus_the_lowest_site's_formation_energy_eV": {"r²SCAN": 0.32, "HSE06": 0.58, "DD-PBE0": 1.07, "HISS": 1.06, "HSE06, relaxed": 0.61}, "level_(+1/−1)_between_the_lowest_forms,_with_H⁻_alone_at_−1,_from_the_conduction_edge_eV": {"r²SCAN": 0.75, "HSE06": 0.55, "DD-PBE0": 0.07, "HISS": 0.18, "HSE06, relaxed": 0.52}, "that_level_with_the_lower_of_H⁻_and_a_hydroxyl_beside_two_trapped_electrons_eV": {"r²SCAN": 0.24, "HSE06": 0.02, "DD-PBE0": -0.43, "HISS": -0.26, "HSE06, relaxed": -0.01}, "methods_agree_on_that_one's_sign": false, "diffusivity": {"100 °C": {"log10_of_D_in_cm²/s": {"r²SCAN": -16.8, "HSE06": -17.0, "DD-PBE0": -17.4, "HISS": -18.8, "HSE06, relaxed": -17.0}, "range_in_decades": 2.0, "log10_of_D_at_the_edge": {"r²SCAN": -16.8, "HSE06": -17.2, "DD-PBE0": -29.4, "HISS": -26.4, "HSE06, relaxed": -17.7}, "proton's_over_deuteron's_in_r²SCAN": 2.7}, "200 °C": {"log10_of_D_in_cm²/s": {"r²SCAN": -13.5, "HSE06": -13.7, "DD-PBE0": -14.0, "HISS": -15.1, "HSE06, relaxed": -13.7}, "range_in_decades": 1.6, "log10_of_D_at_the_edge": {"r²SCAN": -13.5, "HSE06": -13.9, "DD-PBE0": -23.4, "HISS": -21.0, "HSE06, relaxed": -14.2}, "proton's_over_deuteron's_in_r²SCAN": 2.1}, "300 °C": {"log10_of_D_in_cm²/s": {"r²SCAN": -11.4, "HSE06": -11.6, "DD-PBE0": -11.8, "HISS": -12.7, "HSE06, relaxed": -11.6}, "range_in_decades": 1.3, "log10_of_D_at_the_edge": {"r²SCAN": -11.4}, "proton's_over_deuteron's_in_r²SCAN": 1.9}, "400 °C": {"log10_of_D_in_cm²/s": {"r²SCAN": -9.9, "HSE06": -10.1, "DD-PBE0": -10.3, "HISS": -11.0, "HSE06, relaxed": -10.1}, "range_in_decades": 1.1, "log10_of_D_at_the_edge": {"r²SCAN": -9.9, "HSE06": -10.2, "DD-PBE0": -16.7, "HISS": -15.0, "HSE06, relaxed": -10.4}, "proton's_over_deuteron's_in_r²SCAN": 1.7}}, "Arrhenius_fit_of_D": {"activation_energy_eV": {"r²SCAN": 1.14, "HSE06": 1.15, "DD-PBE0": 1.18, "HISS": 1.3, "HSE06, relaxed": 1.15}, "log10_of_D0_in_cm²/s": {"r²SCAN": -1.4, "HSE06": -1.4, "DD-PBE0": -1.4, "HISS": -1.3, "HSE06, relaxed": -1.4}}, "notes": ["The defect was undone at 59 minima of charge +1, and the film gained under 0.05 eV at each.", "At 1 of these sites and saddles the modes failed, or didn't suit a minimum or a saddle, so the others' stand in.", "At 1 of the converged sites and tops the run in relaxed HSE06 failed or moved away, so the HSE06 single point stands in, plus the others' mean change on relaxing."], "run_times": ["rough r²SCAN relaxations of a search, in our DFT code, 63 runs (168 atoms): 55 to 206 s each on 4 vCPUs (AMD EPYC, Intel Xeon).", "rough r²SCAN searches for saddles, from guesses or nudged elastic bands, with their descents, in our DFT code, 120 runs (169 atoms): 802 to 4,649 s each on 4 vCPUs (AMD EPYC, Intel Xeon).", "rough r²SCAN searches for saddles, from guesses or nudged elastic bands, with their descents, in our DFT code, 5 runs (169 atoms): 196 to 542 s each on 8 vCPUs (AMD EPYC, Intel Xeon).", "rough r²SCAN relaxations of a search, in our DFT code, 2 runs (168 atoms): 54 to 63 s each on 8 vCPUs (AMD EPYC).", "r²SCAN relaxation and single point, in our DFT code, 6 runs (169 atoms): 13 to 19 s each on one H200.", "single points in HSE06, DD-PBE0, HISS, with the search for lower states, in our DFT code, 13 runs (169 atoms): 38 to 63 s each on one H200.", "HSE06 relaxation and single point, in our DFT code, 6 runs (169 atoms): 19 to 33 s each on one H200.", "the whole cell's rough r²SCAN force constants, by finite differences, in our DFT code, 12 runs (169 atoms): 116 to 176 s each on one H200.", "r²SCAN saddle search and single point, in our DFT code, 7 runs (169 atoms): 15 to 22 s each on one H200.", "HSE06 saddle search and single point, in our DFT code, 7 runs (169 atoms): 24 to 35 s each on one H200.", "the molecule H₂ in each method, in our DFT code (2 atoms): 68 s on one H200.", "r²SCAN saddle search and single point, in our DFT code, 4 runs (169 atoms): 213 to 533 s each on 8 vCPUs (AMD EPYC, Intel Xeon).", "single points in HSE06, DD-PBE0, HISS, with the search for lower states, in our DFT code, 4 runs (169 atoms): 46 to 51 s each on one H100.", "HSE06 saddle search and single point, in our DFT code, 3 runs (169 atoms): 30 to 34 s each on one H100.", "the whole cell's rough r²SCAN force constants, by finite differences, in our DFT code, 4 runs (169 atoms): 130 to 154 s each on one H100."]}